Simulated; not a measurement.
{"formula": "K2ZnP4O12", "space_group": "Cc", "property": "refractive index and optical absorption", "method": {"name": "r²SCAN by independent particles, moved to HSE06's gap, without excitons, local fields, phonons or spin–orbit coupling", "program": "dft", "known_error": "In our tests on 54 crystals with direct gaps over 1.2 eV, it missed the refractive index measured below the gap by 3% on average, while Abbe numbers were about a quarter too high, and absorption near the edge was often only half the measured."}, "notes": ["The onsets share the error of HSE06's gap. In our tests on 19 crystals other than halides to which it gave over 6 eV, HSE06 missed the measured gap, mostly an edge of absorption, by 0.65 eV on average, and was usually too narrow.", "The remaining notes are on the crystal's structure and ground state.", "The gap in r²SCAN is typically 20 to 30% too narrow, by our tests."], "values": {"refractive_index_at_long_wavelengths": 1.56, "electronic_permittivity": 2.45, "refractive_index_at_589_nm": 1.57, "refractive_index_at_589_nm_by_polarisation": {"at 3° from a": 1.57, "nearly perpendicular to the ab plane": 1.58, "along b": 1.58}, "birefringence_at_long_wavelengths": 0.014, "birefringence_at_589_nm": 0.015, "abbe_number": 82, "onset_of_direct_absorption_at_1_per_μm_eV": 7.76, "onset_above_band_gap_eV": 0.7, "onset_of_direct_absorption_at_10_per_μm_eV": 8.73, "direct_absorption_at_589_nm_per_μm": 0, "efficiency_of_an_ideal_solar_cell_0.5_μm_thick_by_direct_absorption_percent": 0.0}, "structure": {"cell": {"a": 11.106, "b": 12.519, "c": 7.651, "beta": 102.7}, "sites": [["K", "4a", 0, 0.1261, 0], ["K", "4a", 0.2001, 0.3655, 0.8337], ["Zn", "4a", 0.367, 0.1553, 0.1684], ["P", "4a", 0.0316, 0.1599, 0.494], ["P", "4a", 0.1867, 0.3114, 0.3394], ["P", "4a", 0.2587, 0.0736, 0.7567], ["P", "4a", 0.4795, 0.0765, 0.6011], ["O", "4a", 0.0019, 0.2368, 0.6282], ["O", "4a", 0.0834, 0.2216, 0.3407], ["O", "4a", 0.1016, 0.4115, 0.2581], ["O", "4a", 0.1482, 0.0897, 0.5868], ["O", "4a", 0.2382, 0.142, 0.9075], ["O", "4a", 0.2559, 0.3407, 0.5203], ["O", "4a", 0.2567, 0.2787, 0.2014], ["O", "4a", 0.27, 0.0444, 0.2788], ["O", "4a", 0.3737, 0.1234, 0.6909], ["O", "4a", 0.4379, 0.4161, 0.8983], ["O", "4a", 0.4673, 0.0411, 0.0743], ["O", "4a", 0.4893, 0.1489, 0.4497]], "relaxed_in": "r²SCAN", "starting_structure": "a calculated one from the Materials Project"}, "ground_state": {"method": "r²SCAN", "program": "dft", "energy_above_hull_meV_per_atom": 5, "magnetic_order": "none"}, "notes_on_the_results": {"notes": ["Every transition is moved up by 1.27 eV, which makes the least direct gap 7.06 eV, as in HSE06. That is also its band gap.", "The transition across r²SCAN's least direct gap, at Γ, is forbidden or nearly so: its Kane energy 2|p|²/m is under 0.01 eV. The first transition at that point whose mean Kane energy is 1 eV or more lies 1.59 eV higher.", "Direct absorption that is under 1 per μm, but can still matter in a thick piece, begins at the least direct gap of 7.06 eV.", "Some polarisation reaches 1 per μm at 7.69 eV, and at 8.01 eV all of them do, a spread of 0.31 eV. The first polarisation lies at 43° from a and the last at 38° from a, 81° apart.", "Up to 14 eV, the mean ε₂, smoothed, has a peak of 3.3 at 11.3 eV."]}, "run_times": {"this_property": ["HSE06 single point with band energies (38 atoms, 12 k-points, bands at 4 k-points): 83 s on 16 vCPUs (AMD EPYC).", "r²SCAN single point with independent-particle optics, 2 runs (38 atoms, 36 k-points): 30 s (1 k-point for the optics, 77 empty bands) and 7.5 min (120 empty bands) on 16 vCPUs (AMD EPYC).", "Together these used 2.5 vCPU-hours."]}}